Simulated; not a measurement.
{"formula": "Ti2VAl3", "space_group": "Cmmm", "property": "magnetic moments under pressure", "method": {"name": "r²SCAN, from cells of slightly less and more volume with the shape and atoms relaxed, at 0 K", "program": "dft", "known_error": "In our tests of r²SCAN on three strongly magnetic metals, the net moment's fall with pressure was within 12% of the measured one in two of them, but three times too small in YFe₂, and in 29 crystals whose d ln m/d ln V was 1 or more, another meta-GGA found no magnetic order in half, and typically differed by a factor of two in the rest."}, "notes": ["The remaining notes are on the crystal's structure and ground state.", "r²SCAN can give a metal moments that are too large, or that the real one lacks, and can choose the wrong order."], "structure": {"cell": {"a": 3.957, "b": 11.754, "c": 4.031}, "sites": [["Ti", "4i", 0, 0.3378, 0], ["V", "2a", 0, 0, 0], ["Al", "2c", 0.5, 0, 0.5], ["Al", "4j", 0, 0.1657, 0.5]], "relaxed_in": "r²SCAN", "starting_structure": "a calculated one from the Alexandria database"}, "values": {"log_moment_slope_with_log_volume": 2.82, "hydrostatic_bulk_modulus_GPa": 113}, "ground_state": {"method": "r²SCAN", "program": "dft", "energy_above_hull_meV_per_atom": 7, "magnetic_order": "antiferromagnetic"}, "notes_on_the_results": {"notes": ["With 2% less and more volume (steps of 0.02 in ln V), and the shape and atoms relaxed, in the same magnetic order, the pressure changes by +2.36 and −2.17 GPa, which is a bulk modulus of 113 GPa. Each 1% of volume changes a by 0.35%, b by 0.34% and c by 0.31%.", "The integral of the spin density's size, which is 0.65 μB per atom, changes by −5.79% when squeezed and by +5.50% when stretched, so d ln m/d ln V is 2.82."]}, "run_times": {"this_property": ["r²SCAN relaxation in a fixed cell, 6 runs (12 atoms, 540 k-points, spin-polarised): from 14 s (1 step) to 29 s (3 steps) on 16 vCPUs (AMD EPYC), summing to 1.9 min."]}}